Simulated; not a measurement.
{"formula": "SeO2", "space_group": "Pmc2_1", "property": "spin–orbit splittings at the band edges", "method": {"name": "r²SCAN with spin–orbit coupling", "program": "dft", "known_error": "In our tests on 11 semiconductors with no atom heavier than tellurium, r²SCAN's split-off energies were typically 5% under the measured ones (in Carrier and Wei, arXiv:cond-mat/0403409), while its gaps are usually too narrow, and its spin splittings have had only one test against measurement (Sakano et al., arXiv:1205.3005)."}, "notes": ["The bands, and so the gap, were made self-consistent with spin–orbit coupling, with no atom moved.", "Coordinates of k are in the reciprocal axes of the conventional cell.", "The remaining notes are on the crystal's structure and ground state.", "A crystal with this formula and space group has been made, but this one began from another, predicted structure, and needn't have the same arrangement of atoms.", "The gap in r²SCAN+rVV10 is typically 20 to 30% too narrow, by our tests."], "caution": "The crystal's structure or ground state is in some doubt; see the notes after the results.", "structure": {"cell": {"a": 5.081, "b": 4.496, "c": 14.603}, "sites": [["Se", "2a", 0, -0.0423, 0], ["Se", "2a", 0, 0.5254, 0.2521], ["Se", "2b", 0.5, 0.0875, 0.8103], ["Se", "2b", 0.5, 0.335, 0.0629], ["O", "2a", 0, 0.1737, 0.2781], ["O", "2a", 0, 0.3976, 0.52], ["O", "2b", 0.5, -0.0574, 0.9124], ["O", "2b", 0.5, 0.5252, 0.6658], ["O", "4c", 0.249, 0.0593, 0.0831], ["O", "4c", 0.2502, 0.6367, 0.3327]], "relaxed_in": "r²SCAN+rVV10", "starting_structure": "a calculated one from the Alexandria database"}, "values": {"r²SCAN_gap_without_the_coupling_eV": 4.09, "r²SCAN_gap_with_the_coupling_eV": 4.08, "valence_top_at": "near k = (0.5, 0.12, 0)", "conduction_bottom_at": "near k = (0, 0.04, 0)", "valence_spin_splitting_meV": 5, "conduction_spin_splitting_meV": 9}, "ground_state": {"method": "r²SCAN+rVV10", "program": "dft", "energy_above_hull_meV_per_atom": 0, "magnetic_order": "none"}, "notes_on_the_results": {"notes": ["Without the coupling, neither edge is a threefold level that lies clear of the other bands, so no split-off energy is given.", "Spins at the valence edge: the band's two branches lie 4.6 meV apart. The edge lies 0.175 Å⁻¹ from the zone-boundary point k = (0.5, 0, 0), where time reversal makes them meet, and 34 meV higher than the band there. That is more than the splitting, so the edge has been moved by something else, and no linear coefficient describes it.", "Spins at the conduction edge: the band's two branches lie 9.2 meV apart. The edge lies 0.058 Å⁻¹ from Γ, where time reversal makes them meet, and 15 meV lower than the band there. That is more than the splitting, so the edge has been moved by something else, and no linear coefficient describes it. Close to Γ the band's branches part by 2αk, with α of 0.35 eV Å along [0 1 0], 0.13 along [1 0 0], and next to nothing at right angles to both, which doesn't count as the edge's.", "The remaining notes are on the crystal's structure and ground state.", "The crystal's relaxation moved far from the starting structure."]}, "run_times": {"this_property": ["r²SCAN single point (24 atoms, 32 k-points): 18 s on 4 vCPUs (AMD EPYC).", "r²SCAN single point (24 atoms, 120 k-points): 17 s on 16 vCPUs (AMD EPYC).", "r²SCAN single point with band energies (24 atoms, 32 k-points, bands at 59 k-points): 16 s on 16 vCPUs (AMD EPYC).", "r²SCAN single point with band energies, 2 runs (24 atoms, 32 k-points): 24 s (bands at 7 k-points) and 27 s (bands at 11 k-points) on 4 vCPUs (AMD EPYC).", "r²SCAN+SOC single point with band energies (24 atoms, 32 k-points, with a search for the band edges over many further k-points): 2.0 min on 16 vCPUs (AMD EPYC).", "Together these used 45 vCPU-minutes."]}}